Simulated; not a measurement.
{"step": "dmap* + HCOOH* → Hdmap* + HCOO*", "abbreviations": {"Hdmap": "1-dimethylamino-2-propanol, C5H13NO", "dmap": "1-dimethylamino-2-propoxide, C5H12NO"}, "face": "Cu(111)", "about": "Part of a network of reactions for the thermal atomic layer deposition of Cu on itself. The slab was cut from the crystal at rev-vdW-DF2's lattice (a = 3.608 Å), and is 6.2 Å thick, with its lowest 50% of atoms held. In rev-vdW-DF2's tests of this slab with Cl, CO and an adatom, a finer k-mesh than the energies' moved an energy of adsorption by up to 0.02 eV (1.4%), a wider cell (where the site was the same) by 0.03 eV (2.2%), and more held layers by 0.04 eV (3.0%), where the percentages are of those energies' mean size.", "method": "Plane-wave PAW DFT in our DFT code. rev-vdW-DF2 made the structures and vibrations, from starts that learned potentials proposed, and r²SCAN+rVV10, optB88-vdW and RPBE are single points on those structures. optB88-vdW is close kin to rev-vdW-DF2, so their agreement shows little, and RPBE has no dispersion, so it binds large fragments too weakly. A star marks what is adsorbed. Each fragment is alone in its cell on a clean face, where a film that grows is crowded and rough. Energies are electronic, with no zero-point energy unless they say so. The slab is Cu100, with its lowest 50 atoms held, in a cell of 1.41 nm² by 25 Å, with a dipole correction. Its k-mesh is 2×2 shifted for structures and 3×3 shifted for energies, which are extrapolated from a Gaussian smearing of 0.2 eV. Each energy had a search for lower electronic states. rev-vdW-DF2's also tested for a magnet, and the other methods have spin only where it found one. Wavenumbers are with the slab held still, so by the reduced mass the stretch of a bond to one of its atoms is too low, by up to about half where that atom is much the lighter. Reactants and products are each at their lowest found, and apart, from runs that aren't among those timed here. Atoms count as bonded within 1.22 times the sum of their covalent radii plus 0.1 Å, and hollows of different stacking aren't told apart.", "search": "The learned potential PET-MAD began 18 scans and 40 guesses with the bonds half made, and refined the lowest, which it also tried at 24 other places. Another learned potential climbed from 32 copies of the lowest tops. DFT tried 2 of the lowest paths, and a lower one may exist. Moves between sites and conformers are taken to be faster than the step. One calculator jumped between all these structures, which is the likely cause of any warning on its trajectory's energy.", "known_errors": ["Against 15 barriers of small molecules on Ru, Rh, Ir and NiAl, derived from measurements (three are those of functionals that match molecular beams, one of them RPBE), the mean absolute error was 0.41 eV (46% of the mean size) in rev-vdW-DF2, 0.50 (55%) in r²SCAN+rVV10, 0.35 (39%) in optB88-vdW and 0.16 (18%) in RPBE. On average rev-vdW-DF2 put the 7 from the gas 0.56 eV (77%) too low, the 5 splittings on the surface 0.29 eV (31%) too low and the 3 recombinations 0.28 eV (22%) too high. In rev-vdW-DF2, 29 differences between them of over 0.2 eV (0.87 on average) were 58% off, and 86% had the right sign. So rev-vdW-DF2 missed our pass mark (0.2 eV and 25%, with differences under 50% off and 85% right in sign). RPBE met it. Trends between faces are barely tested. No measured case had a halogen, a precursor or a large ligand, or was on Mo or a silicide.", "A random 162 steps were searched again on PET-MAD alone, about three times as hard and from another seed. In rev-vdW-DF2 its top was over 0.1 eV lower (about 14% of a typical barrier) in 24, and that much higher in 11. Only 10 of the lower ones were converged saddles that lead to the products, and those were at most 0.5 eV lower.", "As a test of the program alone, VASP made r²SCAN+rVV10 single points on the same structures for 1099 steps of smaller fragments without spin. Its barriers differed from our DFT code's by a mean 0.004 eV (0.6% of their mean size), and by at most 0.03."], "outcome": "On the lowest proposed path DFT found no saddle, and its start relaxed straight to the products. The top is no stationary point: DFT relaxed it with its reacting coordinates held where PET-MAD's path was highest, and with springs on any other bond within the adsorbate that was about to part.", "top_above_the_reactants_eV": {"rev-vdW-DF2": 0.01, "r²SCAN+rVV10": 0.1, "optB88-vdW": -0.01, "RPBE": 0.06, "range": "0.11 eV, of values near zero (0.11 eV without RPBE)"}, "reaction_energy_eV": {"rev-vdW-DF2": -0.07, "r²SCAN+rVV10": 0.02, "optB88-vdW": -0.11, "RPBE": -0.28, "range": "0.30 eV, 250% of their mean size (0.13 eV without RPBE)", "signs": "too near zero to tell"}, "rates": {"about": "By transition-state theory, at kT/h over the highest in free energy of the top and the two sides, with no tunnelling, diffusion or count of equivalent paths. Where two fragments meet, a constant is per site, and is to be multiplied by both coverages. The adsorbate's atoms vibrate harmonically on a rigid slab, with imaginary modes and those under 50 cm⁻¹ raised to that, which understates the entropy of what is loosely bound.", "°C": [200, 300, 400], "forward": {"rev-vdW-DF2_zero_point_change_to_the_top_eV": -0.08, "rev-vdW-DF2_prefactor_over_the_top_at_300_°C_per_s": "1.3e+12", "log10_rate_constant_per_s": {"rev-vdW-DF2": [12.8, 12.7, 12.6], "r²SCAN+rVV10": [11.9, 12.0, 12.0], "optB88-vdW": [13.0, 12.9, 12.8], "RPBE": [12.3, 12.3, 12.3], "range": [1.1, 0.9, 0.8], "range_without_RPBE": [1.1, 0.9, 0.8]}}, "backward": {"rev-vdW-DF2_zero_point_change_to_the_top_eV": -0.07, "rev-vdW-DF2_prefactor_over_the_top_at_300_°C_per_s": "5.6e+11", "log10_rate_constant_per_s": {"rev-vdW-DF2": [11.6, 11.6, 11.6], "r²SCAN+rVV10": [11.7, 11.7, 11.7], "optB88-vdW": [11.3, 11.5, 11.5], "RPBE": [8.9, 9.4, 9.7], "range": [2.8, 2.3, 2.0], "range_without_RPBE": [0.4, 0.2, 0.2]}}}, "in_rev-vdW-DF2": {"apart": {"dmap*": "O to 3 Cu; N to 1 Cu", "HCOOH*": "O to 1 Cu", "Hdmap*": "N to 1 Cu", "HCOO*": "O to 1 Cu (×2)"}, "along_the_path": {"top": {"eV_against_the_top_on_the_structures_mesh": 0.0, "parting_O23–H24_Å": 1.16, "forming_O7–H24_Å": 1.27, "bonded": "O to 2 Cu; N to 1 Cu; O to 1 Cu"}, "after": {"eV_against_the_top_on_the_structures_mesh": -0.15, "parting_O23–H24_Å": 1.7, "forming_O7–H24_Å": 1.0, "bonded": "O to 1 Cu (×3)"}}, "at_the_top": {"bonds_to_the_slab_Å": {"O7–Cu(s)": [2.07, 2.19], "N11–Cu(s)": [2.29], "O20–Cu(s)": [2.1]}, "own_bonds_Å": {"C1–C5": 1.52, "C5–O7": 1.44, "C5–C8": 1.54, "C8–N11": 1.49, "N11–C12": 1.48, "N11–C16": 1.48, "O20–C21": 1.25, "C21–O23": 1.29, "O23–H24": 1.16}, "bader_charge_e": -0.61, "bader_charges_e": {"C1": 0.02, "C5": 0.47, "O7": -1.09, "C8": 0.29, "N11": -0.92, "C12": 0.29, "C16": 0.29, "O20": -1.18, "C21": 1.59, "O23": -1.17}, "work_function_eV": {"clean": 5.04, "with_it": 4.08}, "d_band_centre_of_the_bonded_atoms_when_clean_eV": -2.45, "largest_move_of_a_slab_atom_Å": 0.23, "wavenumbers_cm-1": "107i 51 61 67 73 80 108 115 134 164 183 192 201 233 255 283 308 332 356 408 432 447 513 534 702 810 823 859 908 919 985 996 1002 1040 1076 1086 1114 1145 1157 1217 1256 1276 1284 1317 1349 1353 1360 1375 1384 1407 1420 1422 1426 1433 1441 1444 1445 1452 1649 2723 2868 2875 2880 2910 2942 2974 2981 2988 3011 3015 3017 3018", "structure_Å": "C1 0.00 0.00 3.71; H2 -0.84 -0.30 4.35; H3 0.43 -0.90 3.25; H4 0.77 0.47 4.33; C5 -0.46 0.96 2.62; H6 0.44 1.24 2.01; O7 -1.38 0.29 1.73; C8 -1.10 2.25 3.15; H9 -0.95 2.33 4.25; H10 -2.19 2.20 2.97; N11 -0.60 3.50 2.52; C12 -1.46 4.61 2.98; H13 -1.44 4.68 4.09; H14 -2.49 4.44 2.65; H15 -1.10 5.56 2.56; C16 0.78 3.76 2.99; H17 1.14 4.71 2.56; H18 0.80 3.84 4.10; H19 1.46 2.96 2.67; O20 -4.64 1.11 2.22; C21 -4.33 0.23 3.05; H22 -5.04 -0.02 3.86; O23 -3.25 -0.47 3.08; H24 -2.39 -0.11 2.38; Cu(s) -0.65 -0.95 0.08; Cu(s) -1.93 1.29 0.01; Cu(s) -0.63 3.50 0.23; Cu(s) -4.48 1.26 0.13"}}, "notes": ["Whatever has over nine atoms other than H is in a wider cell than the rest. Each energy is taken against its own cell's clean slab.", "Another path has a saddle in rev-vdW-DF2, at +0.16 eV from this top."], "run_times": ["a search for a fragment's poses with the learned potential PET-MAD (119 atoms): 1,808 s on 16 vCPUs (Intel Xeon).", "a search for a step's saddles with the learned potential PET-MAD (124 atoms): 2,442 s on 16 vCPUs (Intel Xeon).", "rev-vdW-DF2 search for a saddle and its ends in our DFT code, with the learned potential PET-MAD choosing the steps (124 atoms): 2,075 s on 16 vCPUs (AMD EPYC).", "rev-vdW-DF2 relaxation of a slab in our DFT code (100 atoms): 52 s on 16 vCPUs (AMD EPYC).", "rev-vdW-DF2 single point on a slab in our DFT code, with a search for lower electronic states, 3 runs (100 to 124 atoms): 39 to 1,101 s each on 16 vCPUs (AMD EPYC, Intel Xeon).", "r²SCAN+rVV10 single point on a slab in our DFT code, with a search for lower electronic states, 2 runs (100 to 124 atoms): 264 to 980 s each on 16 vCPUs (AMD EPYC, Intel Xeon).", "optB88-vdW single point on a slab in our DFT code, with a search for lower electronic states, 2 runs (100 to 124 atoms): 157 to 194 s each on 16 vCPUs (AMD EPYC, Intel Xeon).", "RPBE single point on a slab in our DFT code, with a search for lower electronic states, 2 runs (100 to 124 atoms): 97 to 118 s each on 16 vCPUs (AMD EPYC, Intel Xeon).", "searches for saddles and their ends with a learned potential, and not DFT (124 atoms): 32 s on one shared H100.", "rev-vdW-DF2 force constants of an adsorbate by finite differences in our DFT code, 4 runs (124 atoms): 1,310 to 5,047 s each on 16 vCPUs (AMD EPYC, Intel Xeon)."]}